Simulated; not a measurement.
{"formula": "Y3Sc3IrTe2", "space_group": "P-62m", "property": "orbital make-up of the electronic states", "method": {"name": "r²SCAN, with Löwdin's projections of the states", "program": "our DFT code", "known_error": "In our tests on 61 crystals, our DFT code and VASP agreed within 0.05 eV on a centre and 1 point on a share nine times in ten, but another choice of orbitals often changes a share by 10 to 60% of itself, and typically moves a centre by 0.1 eV, or by 0.3 for an early metal's d and 0.7 for a metal's p."}, "notes": ["Our DFT code projects the states on free atoms' orbitals, made orthogonal by Löwdin's method, and our own script averages over energy, so counts and shares are approximate.", "A shell's centre is the mean energy of the middle 80% of its filled states, over all its element's atoms, and its marks are the means around their 10% and 90% points. Its count includes its share of the bonds, so a formally empty shell has one too.", "Energies are from the Fermi level, and states are counted down to −12 eV, or −17 for Y 4d, Sc 3d, Te 5s and Te 5p. A shell may have gaps between its marks, so its centre is a mean and needn't be a level. Weight in a distant band can pull a mark far out, and the centre too.", "Densities of states are of both spins, and are converged to about 5%, except beside narrow peaks and in dips. Those at the Fermi level are averaged over about 0.1 eV, so beside a steep edge they take in its tail.", "The rest of the states lies in shells that aren't named, such as most elements' outer s, or in no orbital, as between the atoms. Most metals' empty p shells aren't projected on, so their neighbours' counts and shares take in part of that weight.", "The d shells of Y and Sc are wide enough to take in part of the neighbours' states, so their weight in the filled states and at the Fermi level can be too high.", "These states are calculated without spin–orbit coupling, which would split Ir 5d and Te 5p."], "caution": "The crystal's structure or ground state is in some doubt; see the notes after the results.", "structure": {"cell": {"a": 7.971, "c": 4.021}, "sites": [["Y", "3f", 0.3898, 0, 0], ["Sc", "3g", 0.7705, 0, 0.5], ["Ir", "1a", 0, 0, 0], ["Te", "2d", "1/3", "2/3", 0.5]], "relaxed_in": "r²SCAN", "starting_structure": "a calculated one from the Open Quantum Materials Database"}, "values": {"filled_shells": {"Y 4d": {"electrons_per_atom": 2.3, "centre_eV": -2.1, "lower_mark_eV": -6.4, "upper_mark_eV": -0.2}, "Sc 3d": {"electrons_per_atom": 1.8, "centre_eV": -1.74, "lower_mark_eV": -4.3, "upper_mark_eV": -0.2}, "Ir 5d": {"electrons_per_atom": 8.0, "centre_eV": -3.11, "lower_mark_eV": -3.5, "upper_mark_eV": -2.4}, "Te 5s": {"electrons_per_atom": 1.6, "centre_eV": -12.82, "lower_mark_eV": -13.1, "upper_mark_eV": -12.0}, "Te 5p": {"electrons_per_atom": 4.5, "centre_eV": -4.64, "lower_mark_eV": -5.7, "upper_mark_eV": -3.1}}, "states_at_the_fermi_level_per_eV_per_atom": 0.76, "mean_states_per_eV_per_atom_in_ranges_from_the_fermi_level": {"−1.5 to 0 eV": 0.7, "−0.3 to 0 eV": 0.84, "0 to 0.3 eV": 0.93, "0 to 1.5 eV": 0.92}, "shares_at_the_fermi_level_percent": {"Sc 3d": 43, "Y 4d": 38, "Ir 5d": 5, "Te 5p": 1, "the rest": 12}, "states_at_the_fermi_level_per_eV_per_atom_of_its_element": {"Y 4d": 0.88, "Sc 3d": 0.98, "Ir 5d": 0.37, "Te 5s": 0.005, "Te 5p": 0.049}}, "ground_state": {"method": "r²SCAN", "program": "our DFT code", "energy_above_hull_meV_per_atom": 8, "magnetic_order": "ferromagnetic", "kind_of_order_is_decided_in_this_method": false}, "notes_on_the_results": {"notes": ["Within 1.5 eV of the Fermi level the density of states, per eV and atom and averaged over about 0.1 eV, is highest (1.16) at +0.35 eV. Within 1.5 eV of the Fermi level it is lowest (0.50) at −0.80 eV.", "The remaining notes are on the crystal's structure and ground state.", "The magnetic order is undecided, since the lowest states are too close to rank with confidence. DFT often gives a metal weak moments that the real one lacks, so this one's may not be real."]}, "run_times": {"this_property": ["Our DFT code, r²SCAN single point with density of states (9 atoms, 225 k-points, 1,600-point k-mesh for the density of states, spin-polarised): 76 s on 16 vCPUs (AMD EPYC)."]}}